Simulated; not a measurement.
{"formula": "CdZnS2", "space_group": "Pmc2_1", "property": "point defect", "of": {"defect": "Cd on Zn's site"}, "method": {"name": "HSE06 supercell at one k-point, with the atoms held where r²SCAN left them after a search in PBEsol, and corrected for its size", "program": "VASP 6.6.1, with our DFT code for the band gap and the permittivities, and pydefect 0.10.1 for the correction", "known_error": "This sort of defect wasn't checked systematically, but donors' levels deeper than 0.1 eV were 0.3 eV from measured ones on average, and anion vacancies' 0.5 eV."}, "notes": ["Charges from +2 to −2 were calculated, in a supercell of 48 atoms whose images lie 9.5 Å apart. There, at one mean-value k-point, away from Γ, VASP relaxed 17 defect structures with PBEsol, and then, with r²SCAN, the best at each charge that the defect held. A relaxation stops, often at its first step in the second functional, once it is predicted to gain under 4 meV more in the first or 8 meV in the second, and that gain is counted. One that runs out of steps may have up to 50 meV left. The size correction (after Kumagai and Oba) uses a static permittivity of 8.6 to 9.1 by axis.", "VASP then ran HSE06 on one of the defect's structures and on the perfect cell, with the atoms held. Those are the states that were stable in r²SCAN or might become so, and the hybrid hasn't tested any other charge. The valence-band top is the perfect cell's highest level, moved by r²SCAN's step from its k-point to the true top, and the gap of 2.6 eV is HSE06's by our DFT code.", "An electron that might trap itself beside it wasn't sought. Only the nearest neighbours are listed, so longer bonds may be left out.", "The remaining notes are on the crystal's structure and ground state.", "The gap in r²SCAN is typically 20 to 30% too narrow, by our tests."], "caution": "Some of these results are doubtful; see the notes after them.", "structure": {"cell": {"a": 3.951, "b": 6.937, "c": 6.516}, "sites": [["Cd", "2a", 0, 0.1718, 0], ["Zn", "2b", 0.5, 0.338, 0.4961], ["S", "2a", 0, 0.1803, 0.3903], ["S", "2b", 0.5, 0.3533, 0.8548]], "relaxed_in": "r²SCAN", "starting_structure": "a calculated one from the Alexandria database"}, "values": {"host_band_gap_eV": 2.62, "stable_charges": [0], "transition_levels": []}, "ground_state": {"method": "r²SCAN", "program": "our DFT code", "energy_above_hull_meV_per_atom": 13, "magnetic_order": "none"}, "notes_on_the_results": {"notes": ["The defect is neutral at every Fermi level, with no level found in the gap. No positive state was found to be stable in the gap. No negative state was found to be stable in the gap.", "Counting from the valence-band top, the study from r²SCAN's energies, in the same gap, has no level in the gap.", "At a charge of 0, it has 4 S at 2.51 Å, where Zn had 4 S at 2.33 to 2.36 Å.", "HSE06 often makes so wide a gap too narrow, by a few tenths of an eV or, in the widest, by over 2 eV, so levels may lie further from one edge or both than is given, and one just inside the true gap may be missed.", "Another form of this crystal is 5 meV per atom lower, so this one may be unstable to a distortion that this supercell can't hold."]}, "run_times": {"this_property": ["Our DFT code, r²SCAN single point (8 atoms, 54 k-points): 10 s on 4 vCPUs (AMD EPYC).", "Our DFT code, HSE06 single point (8 atoms, 54 k-points): 39 s on 16 vCPUs (AMD EPYC).", "Our DFT code, r²SCAN single point with band energies (8 atoms, 108 k-points, bands at 4 k-points): 12 s on 4 vCPUs (AMD EPYC).", "Our DFT code, r²SCAN DFPT Γ-point phonons, permittivity and Born charges with their ground state (8 atoms, 90 k-points, further k-points of its own for the field's response): 36 s on 16 vCPUs (AMD EPYC).", "pydefect, finite-size charge corrections, 15 runs: 2 to 3 s each on 4 vCPUs (Intel Xeon), summing to 32 s.", "Its runs, timed or not, include those on the perfect crystal, and the semilocal search for the defect's structures."]}}